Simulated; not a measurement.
{"formula": "ZnGeN2", "space_group": "I-42d", "property": "Pockels effect", "method": {"name": "r²SCAN perturbation theory for χ⁽²⁾, the Raman tensors, the Born charges and the vibrations at Γ, in a clamped cell at 0 K and at low optical frequency", "program": "The DFT code, with our own scripts for combining those by Veithen, Gonze and Ghosez's formula", "known_error": "In our tests on ten bulk crystals with gaps over 1.5 eV in r²SCAN, a main entry was typically 16% from the measured one and 0.6 to 1.3 times it, but three or four times off against films of AlN and GaN, and other entries were rougher."}, "notes": ["r is in Voigt's notation, with x, y and z along a, b and c. Symmetry gives the entries that aren't listed, and all change sign in the inverted crystal.", "Each largest value is over all polarisations of the light and directions of the field. The field's sense, which isn't given, is the one that makes r positive, and its parts' signs follow that.", "A field E changes the refractive index n by −n³rE/2.", "The remaining notes are on the crystal's structure and ground state.", "The gap in r²SCAN is typically 20 to 30% too narrow, by our tests."], "structure": {"cell": {"a": 4.552, "c": 8.742}, "sites": [["Zn", "4a", 0, 0, 0], ["Ge", "4b", 0, 0, 0.5], ["N", "8d", 0.2823, 0.25, 0.125]], "relaxed_in": "r²SCAN", "starting_structure": "a calculated one from the Alexandria database"}, "values": {"largest_r_pm_per_V": 0.42, "largest_n3r_pm_per_V": 5.6, "largest_n3r_over_the_permittivity_along_the_field_pm_per_V": 0.56, "of_the_largest_r": {"light_polarised": "at θ = 55° from z and φ = 45° from x", "field": "at θ = 54° from z and φ = 45° from x", "electrons_part_pm_per_V": 0.81, "ions_part_pm_per_V": -0.39, "clamped_permittivity_along_the_field": 10.1, "vibrations_that_give_most": [{"frequency_cm-1": 584, "part_pm_per_V": -0.24, "kinetic_energy": "83% on N and 16% on Ge"}, {"frequency_cm-1": 481, "part_pm_per_V": 0.09, "kinetic_energy": "92% on N"}, {"frequency_cm-1": 741, "part_pm_per_V": -0.08, "kinetic_energy": "92% on N"}]}, "r_pm_per_V": {"r63": -0.37, "r41": -0.36}, "electrons_parts_pm_per_V": {"r63": -0.71, "r41": -0.7}, "ions_parts_pm_per_V": {"r63": 0.34, "r41": 0.34}, "refractive_indices_for_light_polarised": {"across c": 2.367, "along c": 2.378}}, "measured": ["Measured on ZnGeN2 (Pna21): refractive index 2.34 (film, at 632.8 nm, in the basal plane, TM guided mode, assumed to be n_y).", "Measured on ZnGeN2 (Pna21): refractive index 2.46 (film, at 632.8 nm, along c, ellipsometry)."], "ground_state": {"method": "r²SCAN", "program": "dft", "energy_above_hull_meV_per_atom": 6, "magnetic_order": "none"}, "notes_on_the_results": {"notes": ["The electrons' response keeps r²SCAN's own gap, which is about 2.0 eV on its k-mesh, though a mesh can miss the band edges. The cell is clamped, as above its acoustic resonances, so the part that a piezoelectric strain adds is left out.", "The product n³r is largest for about the same light and field as r.", "The ratio of n³r to the clamped permittivity along the field is largest for about the same light and field as r.", "The remaining notes are on the crystal's structure and ground state.", "The crystal lies 6 meV per atom above another structure of this formula, a measured one (COD 1528213) in space group Pna2_1."]}, "run_times": {"this_property": ["r²SCAN DFPT Raman tensors and χ⁽²⁾ with their ground state (8 atoms, 5×5×5 k-mesh, 9×9×9 k-mesh for the density and further k-points of its own for the field's response): 59 s on 16 vCPUs (AMD EPYC).", "r²SCAN DFPT Γ-point phonons, permittivity and Born charges with their ground state (8 atoms, 147 k-points, further k-points of its own for the field's response): 23 s on 16 vCPUs (AMD EPYC).", "Together these used 22 vCPU-minutes."]}}